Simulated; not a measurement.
{"formula": "KSi2O3N", "space_group": "P6_322", "property": "refractive index and optical absorption", "method": {"name": "r²SCAN by independent particles, moved to HSE06's gap, without excitons, local fields, phonons or spin–orbit coupling", "program": "dft", "known_error": "In our tests on 54 crystals with direct gaps over 1.2 eV, it missed the refractive index measured below the gap by 3% on average, while Abbe numbers were about a quarter too high, and absorption near the edge was often only half the measured."}, "notes": ["Coordinates of k are in the reciprocal axes of the conventional cell.", "The remaining notes are on the crystal's structure and ground state.", "The gap in r²SCAN is typically 20 to 30% too narrow, by our tests."], "values": {"refractive_index_at_long_wavelengths": 1.62, "electronic_permittivity": 2.61, "refractive_index_at_589_nm": 1.63, "refractive_index_at_589_nm_by_polarisation": {"across c": 1.61, "along c": 1.67}, "birefringence_at_long_wavelengths": 0.054, "birefringence_at_589_nm": 0.059, "abbe_number": 63, "onset_of_direct_absorption_at_1_per_μm_eV": 5.94, "onset_above_band_gap_eV": 0.36, "onset_of_direct_absorption_at_10_per_μm_eV": 7.8, "direct_absorption_at_589_nm_per_μm": 0, "efficiency_of_an_ideal_solar_cell_0.5_μm_thick_by_direct_absorption_percent": 0.0}, "structure": {"cell": {"a": 4.965, "c": 9.038}, "sites": [["K", "2b", 0, 0, 0.25], ["Si", "4f", "1/3", "2/3", 0.0694], ["O", "6g", 0.6061, 0, 0], ["N", "2c", "1/3", "2/3", 0.25]], "relaxed_in": "r²SCAN", "starting_structure": "a calculated one, made by putting other elements into a structure from the Materials Project or the Crystallography Open Database and relaxing it with the learned potential PET-OMat"}, "ground_state": {"method": "r²SCAN", "program": "dft", "energy_above_hull_meV_per_atom": 14, "magnetic_order": "none"}, "notes_on_the_results": {"notes": ["Every transition is moved up by 0.98 eV, which makes the least direct gap 5.67 eV, as in HSE06. The band gap in HSE06 is 5.59 eV, and without phonons nothing is absorbed between the two.", "The transition across r²SCAN's least direct gap, at a point near k = (0, 0, 0.1), is weak: its Kane energy 2|p|²/m is 0.37 eV, as a mean over polarisations (0.56 across c and 0.00 along c). The first transition at that point whose mean Kane energy is 1 eV or more lies 2.50 eV higher.", "Some polarisation reaches 1 per μm at 5.79 eV, and at 6.89 eV all of them do, a spread of 1.10 eV. By axis, it is first reached at 5.79 eV across c and 6.89 eV along c.", "Up to 13 eV, the mean ε₂, smoothed by 0.1 eV, has peaks of 2.4 at 8.5 eV, 2.0 at 9.7 eV, 2.8 at 10.7 eV and 2.7 at 11.6 eV.", "The onsets share the error of HSE06's gap. In our tests on crystals other than halides to which it gave 4 to 6 eV, HSE06 missed 14 measured band gaps by 0.4 eV on average, nearly always too narrow, and 28 edges of absorption by as much, either way."]}, "run_times": {"this_property": ["HSE06 single point with band energies (14 atoms, 32 k-points, bands at 5 k-points): 10 s on 16 vCPUs (AMD EPYC).", "r²SCAN single point with independent-particle optics (14 atoms, 108 k-points, 82 bands, k·p interpolation between the k-points): 43 s on 4 vCPUs (Intel Xeon).", "r²SCAN single point with independent-particle optics (14 atoms, 108 k-points, 1 k-point for the optics, 27 empty bands): 23 s on 4 vCPUs (Intel Xeon).", "Together these used 7.1 vCPU-minutes."]}}